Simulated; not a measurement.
{"formula": "Y6CuBi2", "space_group": "P-62m", "property": "relaxed structure and formation energy", "method": {"name": "r²SCAN+rVV10", "program": "our DFT code", "known_error": "On compounds with a large volume per atom in our tests, it missed measured formation enthalpies by 0.06 eV per atom and volumes by 1.7% on average. Its competing phases and elements may have used any of our builds. Put on one zero, their energies agreed within 0.13 meV per atom in nine of ten, but about one magnetic run in fifty ended in another state."}, "notes": ["A learned potential took the relaxation's first steps, and DFT finished it. No distortion of lower symmetry was looked for, except any that an order of spins or orbitals brings, so the crystal may be unstable against one.", "The values with spin–orbit coupling rest on a further run, with no atom moved and the spins started along c. All the others leave it out. In our tests on six compounds, our DFT code and VASP differed by 0.01 eV per atom on average in the coupling's effect on the formation energy.", "The hull is built from a list of measured and predicted phases of these elements, in the same method. Most of those were relaxed by a learned potential and then loosely by DFT, which in a few left the potential's cell as it was.", "In our tests the cohesive energies of 22 transition metals missed by 0.4 eV per atom on average, and a compound carries its elements' errors in proportion.", "Without spin–orbit coupling, which lowers free atoms of Tl, Pb, Bi and Po, the cohesive energy is too high.", "The states at the Fermi level are averaged over about 0.1 eV.", "A label such as Y1 counts that element's sites, in the structure's order.", "The formation energy is relative to hcp Y (ferromagnetic in r²SCAN+rVV10, unlike the real metal; the moments lower that metal by about 40 meV per Y atom), fcc Cu and rhombohedral Bi.", "Our list of phases has no other structure of this formula, so none was compared.", "r²SCAN+rVV10 can give a metal moments that are too large, or that the real one lacks, and can choose the wrong order."], "structure": {"cell": {"a": 8.367, "c": 4.17}, "sites": [["Y", "3f", 0.4051, 0, 0], ["Y", "3g", 0.7621, 0, 0.5], ["Cu", "1a", 0, 0, 0], ["Bi", "2d", "1/3", "2/3", 0.5]], "relaxed_in": "r²SCAN+rVV10", "before_relaxation": {"source": "a calculated one from the Alexandria database", "space_group": "P-62m", "cell": {"a": 8.488, "c": 4.123}, "sites": [["Y", "3f", 0.4006, 0, 0], ["Y", "3g", 0.7598, 0, 0.5], ["Cu", "1a", 0, 0, 0], ["Bi", "2d", "1/3", "2/3", 0.5]]}}, "values": {"formation_energy_eV_per_atom": -0.588, "energy_above_hull_meV_per_atom": 0, "cohesive_energy_eV_per_atom": 4.51, "band_gap_eV": 0.0, "states_at_fermi_level_per_eV_per_atom": 0.61, "unenhanced_sommerfeld_coefficient_mJ_per_K2_per_mol_of_atoms": 1.44, "density_g_per_cm3": 6.67, "volume_Å3_per_atom": 28.09, "magnetic_order": "ferromagnetic", "kind_of_order_is_decided_in_this_method": true, "net_moment_μB_per_formula_unit": 5.33, "formation_energy_with_spin_orbit_eV_per_atom": -0.571, "band_gap_with_spin_orbit_eV": 0.0, "states_at_fermi_level_with_spin_orbit_per_eV_per_atom": 0.61, "dimensions_of_bonding": 3, "is_polar": false, "nearest_neighbours_Å": {"Y–Cu": 2.88, "Y–Bi": 3.26}, "neighbours": {"Y1": "4 Bi at 3.29 Å, 1 Cu at 3.39 Å and 6 Y (4 at 3.61 and 2 at 3.64 Å)", "Y2": "2 Cu at 2.88 Å (93° apart), 2 Bi at 3.26 Å and 8 Y (2 at 3.45, 4 at 3.61 and 2 at 3.64 Å)", "Cu": "9 Y (6 at 2.88 and 3 at 3.39 Å)", "Bi": "9 Y (3 at 3.26 and 6 at 3.29 Å)"}, "lowest_mixture_of_other_formulas": [{"formula": "Y5CuBi2", "space_group": "Pnma", "share_of_atoms": 0.889, "formation_energy_eV_per_atom": -0.657, "structure_is_by_analogy": true}, {"formula": "Y", "share_of_atoms": 0.111}], "energy_above_that_mixture_meV_per_atom": -4}, "run_times": {"relaxation_and_ground_state": ["The learned potential PET-MAD, first guess at the structure, which DFT may not use (9 atoms): 13 s on 4 vCPUs (Intel Xeon).", "Our DFT code, r²SCAN+rVV10 single point, 4 runs (9 atoms): from 13 s (250 k-points, light settings) to 32 s (250 k-points, spin-polarised, light settings) on 4 vCPUs (AMD EPYC), summing to 95 s.", "Our DFT code, r²SCAN+rVV10 single point, 11 runs (spin-polarised): from 16 s (9 atoms, 360 k-points, light settings) to 3.8 min (18 atoms, 180 k-points, light settings) on 16 vCPUs (AMD EPYC), summing to 10 min.", "Our DFT code, r²SCAN+rVV10 relaxation, 3 runs (spin-polarised, 5 steps): from 22 s (9 atoms, 225 k-points) to 80 s (18 atoms, 84 k-points) on 16 vCPUs (AMD EPYC), summing to 2.5 min.", "Our DFT code, r²SCAN+rVV10 single point (18 atoms, 5×5×5 k-mesh, spin-polarised, light settings): 6.0 min on 16 vCPUs (AMD EPYC).", "Our DFT code, r²SCAN+rVV10 single point with band energies (9 atoms, 432 k-points, bands at 98 k-points, spin-polarised): 30 s on 16 vCPUs (AMD EPYC).", "Our DFT code, r²SCAN+rVV10 single point with density of states (9 atoms, 112 k-points, 896-point k-mesh for the density of states, spin-polarised): 17 s on 16 vCPUs (AMD EPYC).", "Our DFT code, r²SCAN+rVV10+SOC single point with density of states (9 atoms, 112 k-points, 896-point k-mesh for the density of states): 42 s on 16 vCPUs (AMD EPYC).", "Together these used 5.5 vCPU-hours."]}}